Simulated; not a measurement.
{"material": "amorphous SiO₂/largely crystalline HfO₂ with an oxide layer of 50% Ce and 50% Te", "family": "dipole layers between amorphous silica and largely crystalline hafnia", "design": {"dopant": "Ce", "codopant": "Te", "share": 50}, "added_cations_1e14_per_cm2": {"Ce": 3.63, "Te": 3.63}, "method": "Learned potentials made this structure. NEP89 quenched the two films, and PET-MAD relaxed them, and then, with every mass set to 25 u, melted the middle of the stack at 5000 K, held it at 3200 K for 4.5 ps, cooled it to 1400 K in 9 ps and then to 100 K, and relaxed it. r²SCAN at 500 eV (PAW, Γ point, dipole correction) then relaxed it for up to 12 steps, towards 0.12 eV/Å. Atoms tagged 0 stayed where the potentials put them, and those tagged 2 moved as one body. The undoped stacks' and crystalline oxides' values were calculated beforehand in the DFT code, with the same PAW files. A threshold shift is the vacuum step of a blank, which is the same stack with a layer of HfO₂, less this stack's.", "check_against_measurements": "This method missed its check: for six elements, differences between mean shifts were 0.32 V off, where 0.25 was allowed and predicting no change gives 0.44. That supports a large change's direction, and not its size. The other quantities are unchecked. No measured shift was compared for Ce. No measured shift was compared for Te.", "limits": "There is no silicon channel, gate metal or fixed charge, and the layer was put at the interface by hand. The potentials have no explicit long-range electrostatics. PET-MAD's energies favour large dipoles more than r²SCAN's do, so it probably exaggerates differences between layers. The slab's free faces can set its gap. The melt's height is fixed by an assumed volume for each oxide, which the added thickness mostly repeats.", "note": "This is one small glass. Its step scatters from glass to glass by 0.6 to 1.2 V, depending on the layer, so only the mean of many is a prediction. A state's shares are as the DFT code divides it among the atoms, and another division would give other shares.", "zero_of_the_shifts": "The blank only adds HfO₂ to HfO₂, which should shift nothing, yet its vacuum step lies 0.26 ± 0.05 V from that of the stack with no layer, for an unknown cause. So the zero of these shifts is unsure by about that much, and those from the blank were mostly more negative than the measured ones.", "threshold_shift_of_all_cells_V": {"mean": -0.607, "standard_error": 0.07, "cells": 121, "mean_from_the_stack_with_no_layer": -0.352}, "r2SCAN": {"vacuum_step_hafnia_less_silica_eV": -1.061, "slab_gap_eV": 1.961, "highest_filled_state_shares": {"O": 0.95, "Si": 0.0, "Hf": 0.04, "Ce": 0.0, "Te": 0.0}, "lowest_empty_state_shares": {"O": 0.04, "Si": 0.0, "Hf": 0.0, "Ce": 0.96, "Te": 0.0}, "threshold_shift_V": -0.556, "largest_force_left_eV_per_angstrom": 0.237, "dopants": {"Ce": {"effective_coordination_number": 5.42, "oxygen_bond_angstrom": 2.238, "share_of_its_oxygens_on_Si": 0.22, "share_of_its_oxygens_on_Hf": 0.5}, "Te": {"effective_coordination_number": 3.49, "oxygen_bond_angstrom": 1.946, "share_of_its_oxygens_on_Si": 0.15, "share_of_its_oxygens_on_Hf": 0.54}}, "Si_O_Si_bridges": 43, "oxygens_on_one_Si": 10, "O_O_bonds": 0}, "structure_from_the_learned_potentials": {"cell_angstrom": [10.5, 10.5, 30.0], "elements": "O O O O Si O Si O O O O O Si O O Si Si Si O Si Si O O O Si O Si O O Si O O O Si O O O O O Si Si O O Si O O O O O Si Si O O O O O O Si Si O Si O O O Si Si O O Si O O Si O O Hf Hf O O O O O O O O O Hf Hf O Hf O Hf Hf Hf Hf O O Hf O Hf O O O O O O O O Hf Hf O Hf Hf Hf O O O Hf O O O O O O Hf O Hf O O O O O O Hf Hf O O O Hf O O O O Hf Hf O Ce O O O Te Ce Ce Te O O Te O O O Ce O O Te O O O O O", "tags": "101100001101111010111001000011101101111100010001011101000000111001010010112112121122211212111222212212111212222211222221211211111212212111122212111111111111111111111111", "positions_angstrom": [[3.219, 6.609, 10.826], [8.443, 6.073, 7.917], [4.22, 8.8, 9.703], [3.696, 0.187, 14.095], [9.724, 2.888, 8.399], [2.887, 0.908, 8.103], [4.263, 3.494, 7.071], [10.034, 6.24, 5.907], [0.831, 8.964, 10.242], [9.175, 2.028, 9.635], [4.219, 4.968, 6.404], [2.606, 9.185, 12.202], [3.472, 1.817, 9.33], [4.611, 8.121, 13.597], [5.685, 5.429, 14.763], [7.697, 0.242, 5.928], [8.606, 6.203, 12.254], [8.454, 5.959, 6.284], [7.723, 1.879, 20.731], [6.249, 5.409, 10.754], [5.144, 9.997, 10.336], [3.634, 6.554, 8.266], [2.22, 6.694, 6.101], [2.421, 2.103, 10.507], [1.938, 1.7, 7.017], [7.77, 4.581, 5.694], [6.352, 8.117, 6.188], [4.83, 7.526, 6.044], [9.173, 6.264, 10.688], [3.179, 1.714, 14.459], [5.176, 1.901, 20.999], [3.028, 2.708, 6.315], [8.912, 8.808, 9.082], [8.786, 5.386, 9.358], [8.655, 2.882, 7.211], [7.388, 4.653, 9.883], [0.137, 9.426, 12.786], [5.081, 10.003, 11.944], [6.962, 6.287, 12.015], [9.242, 1.821, 11.235], [7.491, 9.409, 8.571], [9.236, 10.458, 5.485], [0.541, 7.594, 8.002], [1.722, 2.809, 11.784], [6.641, 9.567, 5.456], [3.904, 3.24, 8.663], [10.012, 4.357, 9.033], [4.724, 0.968, 9.855], [6.643, 8.289, 7.771], [4.154, 7.18, 9.637], [2.237, 5.888, 11.912], [5.118, 4.744, 11.656], [7.672, 0.173, 7.562], [1.057, 7.008, 12.098], [0.144, 10.117, 7.77], [0.609, 8.67, 5.601], [5.844, 3.1, 6.9], [0.024, 8.908, 8.85], [0.727, 7.261, 6.402], [7.322, 1.73, 5.376], [1.148, 8.63, 11.81], [1.677, 4.426, 11.534], [5.646, 6.599, 9.842], [1.306, 0.767, 5.845], [0.179, 10.134, 6.139], [3.975, 9.495, 13.025], [0.671, 2.4, 7.818], [2.151, 1.685, 15.698], [3.73, 6.478, 6.668], [7.495, 7.1, 5.642], [0.195, 2.27, 11.856], [7.357, 3.101, 6.283], [2.53, 6.523, 18.548], [5.158, 5.212, 20.972], [7.507, 7.121, 24.196], [4.014, 5.203, 19.267], [4.21, 5.17, 17.114], [8.655, 1.871, 24.624], [2.479, 5.336, 20.677], [8.981, 3.622, 22.811], [5.22, 0.266, 18.974], [2.435, 1.891, 20.869], [3.405, 5.368, 24.621], [1.007, 3.618, 22.618], [0.968, 8.87, 24.576], [9.145, 8.91, 19.2], [1.24, 0.126, 20.514], [8.656, 8.869, 24.624], [1.295, 3.622, 20.525], [6.256, 3.623, 22.611], [3.898, 1.907, 19.462], [6.632, 3.597, 20.473], [1.247, 7.006, 20.491], [7.508, 3.621, 24.197], [3.411, 8.875, 24.62], [6.215, 8.872, 24.565], [4.847, 8.873, 23.09], [10.446, 5.344, 20.943], [10.099, 8.872, 23.102], [3.41, 1.872, 24.62], [2.756, 0.237, 19.024], [3.726, 3.621, 22.803], [7.953, 3.516, 18.837], [2.448, 8.74, 20.458], [4.413, 2.657, 14.969], [3.731, 7.122, 22.811], [9.005, 7.409, 13.238], [4.846, 1.873, 23.09], [7.51, 0.12, 24.197], [0.966, 1.873, 24.578], [10.098, 1.872, 23.103], [2.26, 3.62, 24.201], [6.65, 0.167, 20.482], [10.393, 1.86, 20.874], [8.98, 7.124, 22.805], [6.21, 5.372, 24.568], [2.26, 7.121, 24.201], [6.257, 7.12, 22.609], [1.009, 7.124, 22.617], [7.641, 5.387, 20.617], [3.73, 0.124, 22.804], [5.249, 3.479, 18.903], [1.928, 8.619, 17.277], [2.265, 0.121, 24.202], [5.061, 9.003, 20.839], [6.554, 7.106, 20.453], [0.108, 3.694, 14.83], [10.442, 7.205, 19.036], [0.024, 0.102, 18.958], [0.963, 5.376, 24.569], [7.237, 3.229, 15.681], [8.653, 5.374, 24.62], [4.844, 5.371, 23.092], [9.177, 1.836, 19.089], [6.214, 1.874, 24.564], [10.421, 8.909, 20.957], [9.814, 2.003, 17.036], [5.449, 3.945, 15.975], [5.091, 6.955, 19.117], [8.983, 0.121, 22.811], [1.009, 0.12, 22.621], [6.258, 0.12, 22.611], [4.966, 6.181, 13.183], [10.094, 5.374, 23.096], [3.044, 5.761, 13.304], [8.743, 2.763, 14.31], [1.679, 5.512, 16.12], [9.45, 5.414, 16.634], [9.028, 0.211, 11.285], [3.944, 9.125, 19.195], [10.242, 6.045, 14.883], [9.076, 5.444, 18.851], [8.74, 9.68, 12.881], [2.67, 3.449, 18.84], [8.991, 0.467, 14.226], [0.524, 9.478, 16.304], [8.156, 2.485, 12.209], [0.647, 8.021, 15.078], [0.074, 3.596, 18.912], [0.941, 3.181, 16.776], [2.524, 2.382, 13.117], [9.012, 4.937, 13.164], [2.932, 6.78, 16.706], [9.476, 8.826, 17.111], [7.843, 7.278, 18.832], [7.993, 0.151, 18.906], [7.636, 8.888, 20.729], [6.675, 9.781, 9.904]]}, "structure_after_r2SCAN": {"cell_angstrom": [10.5, 10.5, 30.0], "elements": "O O O O Si O Si O O O O O Si O O Si Si Si O Si Si O O O Si O Si O O Si O O O Si O O O O O Si Si O O Si O O O O O Si Si O O O O O O Si Si O Si O O O Si Si O O Si O O Si O O Hf Hf O O O O O O O O O Hf Hf O Hf O Hf Hf Hf Hf O O Hf O Hf O O O O O O O O Hf Hf O Hf Hf Hf O O O Hf O O O O O O Hf O Hf O O O O O O Hf Hf O O O Hf O O O O Hf Hf O Ce O O O Te Ce Ce Te O O Te O O O Ce O O Te O O O O O", "tags": "101100001101111010111001000011101101111100010001011101000000111001010010112112121122211212111222212212111212222211222221211211111212212111122212111111111111111111111111", "positions_angstrom": [[3.303, 6.522, 10.847], [8.443, 6.073, 7.917], [4.282, 8.735, 9.708], [3.829, -0.032, 14.095], [9.724, 2.888, 8.399], [2.887, 0.908, 8.103], [4.263, 3.494, 7.071], [10.034, 6.24, 5.907], [0.861, 8.911, 10.231], [9.201, 2.043, 9.653], [4.219, 4.968, 6.404], [2.662, 9.046, 12.197], [3.514, 1.793, 9.313], [4.745, 7.954, 13.513], [5.893, 5.168, 14.699], [7.697, 0.242, 5.928], [8.614, 6.19, 12.175], [8.454, 5.959, 6.284], [8.049, 1.738, 20.241], [6.267, 5.302, 10.721], [5.174, 9.962, 10.318], [3.634, 6.554, 8.266], [2.22, 6.694, 6.101], [2.475, 2.017, 10.499], [1.938, 1.7, 7.017], [7.77, 4.581, 5.694], [6.352, 8.117, 6.188], [4.83, 7.526, 6.044], [9.149, 6.327, 10.616], [3.319, 1.491, 14.394], [5.512, 1.822, 20.474], [3.028, 2.708, 6.315], [8.916, 8.805, 9.066], [8.789, 5.378, 9.338], [8.655, 2.882, 7.211], [7.437, 4.577, 9.87], [0.161, 9.302, 12.755], [5.107, 9.956, 11.917], [6.968, 6.199, 11.979], [9.318, 1.799, 11.246], [7.491, 9.409, 8.571], [9.236, 10.458, 5.485], [0.541, 7.594, 8.002], [1.817, 2.711, 11.796], [6.641, 9.567, 5.456], [3.904, 3.24, 8.663], [10.012, 4.357, 9.033], [4.77, 0.926, 9.796], [6.643, 8.289, 7.771], [4.204, 7.116, 9.643], [2.321, 5.797, 11.928], [5.163, 4.607, 11.627], [7.672, 0.173, 7.562], [1.099, 6.89, 12.041], [0.144, 10.117, 7.77], [0.609, 8.67, 5.601], [5.844, 3.1, 6.9], [0.024, 8.908, 8.85], [0.727, 7.261, 6.402], [7.322, 1.73, 5.376], [1.194, 8.525, 11.787], [1.798, 4.323, 11.555], [5.681, 6.484, 9.79], [1.306, 0.767, 5.845], [0.179, 10.134, 6.139], [4.066, 9.314, 12.979], [0.671, 2.4, 7.818], [2.234, 1.385, 15.579], [3.73, 6.478, 6.668], [7.495, 7.1, 5.642], [0.28, 2.212, 11.87], [7.357, 3.101, 6.283], [2.867, 6.614, 18.259], [5.477, 5.021, 20.466], [7.871, 6.974, 23.706], [4.262, 5.13, 18.805], [4.085, 5.04, 16.685], [9.019, 1.724, 24.134], [2.794, 5.195, 20.247], [9.345, 3.475, 22.321], [5.515, 0.118, 18.533], [2.772, 1.743, 20.41], [3.769, 5.22, 24.131], [1.371, 3.471, 22.128], [1.332, 8.723, 24.086], [9.452, 8.761, 18.703], [1.546, -0.0, 20.009], [9.02, 8.722, 24.134], [1.61, 3.488, 20.067], [6.62, 3.476, 22.121], [4.19, 1.769, 18.987], [6.945, 3.471, 19.972], [1.572, 6.902, 20.01], [7.871, 3.474, 23.707], [3.775, 8.727, 24.13], [6.579, 8.725, 24.075], [5.211, 8.726, 22.6], [10.781, 5.207, 20.451], [10.463, 8.724, 22.612], [3.774, 1.724, 24.13], [3.072, 0.117, 18.542], [4.09, 3.474, 22.313], [8.241, 3.378, 18.377], [2.804, 8.664, 20.034], [4.472, 2.458, 15.01], [4.095, 6.975, 22.321], [8.966, 7.393, 13.186], [5.21, 1.726, 22.6], [7.874, -0.027, 23.707], [1.33, 1.726, 24.088], [10.462, 1.725, 22.613], [2.624, 3.473, 23.711], [6.989, 0.022, 19.995], [10.722, 1.705, 20.38], [9.343, 6.977, 22.316], [6.574, 5.225, 24.078], [2.624, 6.974, 23.711], [6.621, 6.973, 22.119], [1.373, 6.977, 22.127], [7.963, 5.253, 20.135], [4.094, -0.023, 22.314], [5.547, 3.394, 18.242], [2.12, 8.598, 16.993], [2.629, -0.026, 23.712], [5.419, 8.821, 20.335], [6.881, 6.977, 19.951], [0.422, 3.742, 14.582], [10.74, 7.069, 18.573], [0.338, -0.017, 18.406], [1.326, 5.228, 24.079], [7.281, 2.847, 15.569], [9.017, 5.227, 24.13], [5.208, 5.224, 22.602], [9.461, 1.704, 18.594], [6.578, 1.727, 24.074], [10.763, 8.79, 20.448], [9.988, 2.033, 16.524], [5.583, 3.711, 15.996], [5.464, 6.758, 18.585], [9.347, -0.026, 22.321], [1.373, -0.027, 22.131], [6.622, -0.027, 22.121], [5.072, 5.986, 13.208], [10.458, 5.227, 22.606], [3.104, 5.672, 13.338], [8.942, 2.706, 14.366], [1.447, 5.575, 16.276], [9.18, 5.247, 16.138], [9.169, 0.176, 11.229], [4.25, 9.002, 18.723], [10.285, 6.054, 14.669], [9.381, 5.305, 18.387], [8.783, 9.695, 12.81], [2.956, 3.313, 18.413], [9.146, 0.392, 14.175], [0.801, 9.374, 15.864], [8.239, 2.381, 12.269], [1.177, 7.846, 14.768], [0.366, 3.444, 18.459], [1.31, 3.147, 16.412], [2.671, 2.204, 13.076], [9.139, 4.916, 12.998], [2.912, 6.755, 16.342], [9.766, 8.586, 16.578], [8.162, 7.16, 18.361], [8.299, 0.007, 18.403], [7.99, 8.76, 20.252], [6.716, 9.768, 9.921]]}, "run_times": ["melt and quench of 2 cells with the learned potential PET-MAD, 64 runs (168 atoms): 3,313 to 7,117 s each on 4 vCPUs (AMD EPYC).", "r²SCAN relaxation, 127 runs (168 atoms): 425 to 18,325 s each on 16 vCPUs (AMD EPYC, Intel Xeon).", "HSE06 single point, 4 runs (168 atoms): 764 to 3,109 s each on 16 vCPUs (AMD EPYC, Intel Xeon)."]}